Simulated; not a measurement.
{"material": "KTaO₃/K₀.₅Ag₀.₅Ta₀.₇₅Nb₀.₂₅O₃ on KTaO₃(001)", "family": "junctions of perovskite oxides", "design": {"substrate": "KTaO3", "face": "001", "first": "KTaO3", "second": "K0.5Ag0.5Ta0.75Nb0.25O3"}, "junction": "KTaO₃/K₀.₅Ag₀.₅Ta₀.₇₅Nb₀.₂₅O₃ on KTaO₃(001)", "structure": "perovskite", "substrate": "KTaO₃", "face": "(001)", "method": {"program": "dft", "version": "0.2.0 for most permittivities and relaxations of superlattices", "settings": "PAW at 520 eV. Each layer is relaxed in r²SCAN as a strained bulk crystal. Its band edges are those of a dielectric-dependent hybrid, which is PBE0 with its share of exact exchange set once to the inverse of the layer's electronic permittivity in r²SCAN. r²SCAN adds the shifts from a finer k-mesh and from spin–orbit coupling. The potentials at the atoms of an r²SCAN superlattice line up the two layers, whose middles are held while the interfaces relax, and the barriers are the mean of its two interfaces'."}, "check_against_measurements": {"summary": "The barrier for holes was compared with five measured junctions (Schafranek et al., 2011; Treske et al., 2015; Baniecki et al., 2017; Kim et al., 2019; Hoffmann et al., 2026), which are too few for a verdict. Two of the five are photoemission values that their authors think 0.3 and 0.4 eV too small, and two more junctions were left out since laboratories disagree. Its mean error was 0.58 eV in a value, more than the measured values' mean size of 0.34 eV, and 0.43 eV in a change between two junctions, which beats predicting no change (0.73 eV) only through one of the five. Two barriers calculated as 1.1 eV were measured as 0.16 and 0.30 eV, and one calculated as −0.54 eV as 0.15 eV. HSE06, which hadn't been chosen beforehand, did better on the same five, with 0.37 eV in a value and 0.16 eV in a change. The barrier for electrons did worse than predicting no change, with a mean error of 1.2 eV on six junctions, whose values were derived from valence offsets and gaps, or from tunnelling fits that their authors call underestimates (Kim et al., 2017 and 2019; Cho et al., 2021). Alloys and the gaps are unchecked.", "properties": {"barrier for holes": {"bar": "missed, with too few cases, an error in a change of 0.43 eV, against a bar of 0.35 and 0.73 for predicting no change, and an error in a value of 0.58 eV, against a bar of 0.17", "least_change_taken_as_resolved": "0.75 eV"}}, "failed": {"barrier for electrons": "an error in a change of 0.83 eV, against a bar of 0.13 and 0.27 for predicting no change"}}, "warnings": "An alloy is one small ordered cell, the interfaces are undoped, and the atoms don't vibrate. Whether a layer could be grown, or would relax its strain, separate or take another structure, is untested. Each bulk layer keeps a centre of inversion, so a ferroelectric is calculated unpolarised. The superlattice's free planes can polarise. In five junctions with a titanate, barring their moves in the plane changed the r²SCAN line-up by up to 0.05 eV. Relaxed in the DFT code's r²SCAN, eleven alloys' lattice constants lay from 0.1% below to 0.8% above the interpolated ones, so an alloy's strains can be out by that much. Two B cations in equal amounts are in rock-salt order, whose gap may be far from a random alloy's. The layers share an AO plane at one interface and a BO₂ plane at the other, and the barriers are the mean of the two. Those planes leave no charge even where the cations' valences differ, so any electron gas is left out.", "definitions": "The barrier for electrons is the second layer's conduction edge less the first's, and that for holes is the first's valence edge less the second's. Of the four methods, the last is the result, and the only one that the check against measurements speaks of. The substrate only sets the lattice in the plane. Strain is positive under tension, against a lattice that in an alloy is interpolated linearly between calculated ones.", "barriers_from_the_first_layer_into_the_second_eV": {"r²SCAN": {"electrons": -0.28, "holes": -0.181}, "HSE06": {"electrons": -0.298, "holes": -0.181}, "dielectric-dependent hybrid": {"electrons": -0.35, "holes": -0.314}, "that hybrid with spin–orbit coupling": {"electrons": -0.234, "holes": -0.324}}, "calculated_alignment": "straddling (type I)", "layers": [{"material": "KTaO₃", "is_an_ordered_model_of_an_alloy": false, "strains_along_the_cell_vectors_in_the_plane_percent": [0.0, 0.0], "principal_strains_in_the_plane_percent": [0.0, 0.0], "strain_along_the_growth_percent": -0.0, "mean_bonds_A": {"Ta–O": 1.995}, "mean_B_O_B_angles_degrees": {"in the plane": 180.0, "across the plane": 180.0}, "electronic_permittivity_r2scan": 4.91, "share_of_exact_exchange": 0.204, "orbitals_of_the_edges_r2scan": {"valence": {"O 2p": 1.0}, "conduction": {"Ta 5d": 1.0}}, "gap_eV": {"r²SCAN": 2.626, "HSE06": 3.579, "dielectric-dependent hybrid": 3.922, "that hybrid with spin–orbit coupling": 3.775}, "structure_before_relaxing_A": {"symbols": ["O", "O", "O", "O", "O", "O", "O", "O", "O", "O", "O", "O", "Ta", "Ta", "Ta", "Ta", "K", "K", "K", "K"], "cell": [[5.643, 0.0, 0.0], [0.0, 5.643, 0.0], [0.0, 0.0, 7.98]], "positions": [[1.269675, 1.551825, -0.19951], [4.091175, 1.269675, 0.19951], [1.551825, 4.373325, -0.19951], [4.373325, 4.091175, 0.19951], [0.282136, 0.0, 1.995], [2.539364, 2.8215, 1.995], [1.269675, 1.551825, 4.18951], [4.091175, 1.269675, 3.79049], [1.551825, 4.373325, 4.18951], [4.373325, 4.091175, 3.79049], [-0.282136, 0.0, 5.985], [3.103636, 2.8215, 5.985], [0.0, 0.0, 0.0], [2.8215, 2.8215, 0.0], [0.0, 0.0, 3.99], [2.8215, 2.8215, 3.99], [2.8215, 0.0, 1.995], [0.0, 2.8215, 1.995], [2.8215, 0.0, 5.985], [0.0, 2.8215, 5.985]]}, "structure_after_relaxing_A": {"symbols": ["O", "O", "O", "O", "O", "O", "O", "O", "O", "O", "O", "O", "Ta", "Ta", "Ta", "Ta", "K", "K", "K", "K"], "cell": [[5.643, 0.0, 0.0], [0.0, 5.643, 0.0], [0.0, 0.0, 7.979833]], "positions": [[1.410542, 1.410984, 7.979311], [4.232042, 1.410516, 0.000522], [1.410958, 4.232484, 7.979311], [4.232458, 4.232016, 0.000522], [0.000791, -5.2e-05, 1.994958], [2.820709, 2.821448, 1.994958], [1.410542, 1.410984, 3.990439], [4.232042, 1.410516, 3.989395], [1.410958, 4.232484, 3.990439], [4.232458, 4.232016, 3.989395], [5.642209, 5.2e-05, 5.984875], [2.822291, 2.821552, 5.984875], [0.0, -0.0, 0.0], [2.8215, 2.8215, 0.0], [0.0, -0.0, 3.989917], [2.8215, 2.8215, 3.989917], [2.821659, -0.000217, 1.994958], [-0.000159, 2.821283, 1.994958], [2.821341, 0.000217, 5.984875], [0.000159, 2.821717, 5.984875]]}}, {"material": "K₀.₅Ag₀.₅Ta₀.₇₅Nb₀.₂₅O₃", "is_an_ordered_model_of_an_alloy": true, "strains_along_the_cell_vectors_in_the_plane_percent": [0.77, 0.77], "principal_strains_in_the_plane_percent": [0.77, 0.77], "strain_along_the_growth_percent": 0.22, "mean_bonds_A": {"Ta–O": 1.991, "Nb–O": 1.993}, "mean_B_O_B_angles_degrees": {"in the plane": 180.0, "across the plane": 180.0}, "electronic_permittivity_r2scan": 5.54, "share_of_exact_exchange": 0.181, "orbitals_of_the_edges_r2scan": {"valence": {"O 2p": 0.834, "Ag 4d": 0.165}, "conduction": {"Ta 5d": 0.413, "Nb 4d": 0.569, "Ag 4d": 0.011}}, "gap_eV": {"r²SCAN": 2.166, "HSE06": 3.101, "dielectric-dependent hybrid": 3.258, "that hybrid with spin–orbit coupling": 3.218}, "structure_before_relaxing_A": {"symbols": ["O", "O", "O", "O", "O", "O", "O", "O", "O", "O", "O", "O", "Ta", "Ta", "Ta", "Nb", "K", "Ag", "K", "Ag"], "cell": [[5.643, 0.0, 0.0], [0.0, 5.643, 0.0], [0.0, 0.0, 7.882739]], "positions": [[1.269675, 1.551825, -0.197083], [4.091175, 1.269675, 0.197083], [1.551825, 4.373325, -0.197083], [4.373325, 4.091175, 0.197083], [0.282129, 0.0, 1.970685], [2.539371, 2.8215, 1.970685], [1.269675, 1.551825, 4.138453], [4.091175, 1.269675, 3.744286], [1.551825, 4.373325, 4.138453], [4.373325, 4.091175, 3.744286], [-0.282129, 0.0, 5.912054], [3.103629, 2.8215, 5.912054], [0.0, 0.0, 0.0], [2.8215, 2.8215, 0.0], [0.0, 0.0, 3.941369], [2.8215, 2.8215, 3.941369], [2.8215, 0.0, 1.970685], [0.0, 2.8215, 1.970685], [2.8215, 0.0, 5.912054], [0.0, 2.8215, 5.912054]]}, "structure_after_relaxing_A": {"symbols": ["O", "O", "O", "O", "O", "O", "O", "O", "O", "O", "O", "O", "Ta", "Ta", "Ta", "Nb", "K", "Ag", "K", "Ag"], "cell": [[5.643, 0.0, 0.0], [0.0, 5.643, 0.0], [2.1e-05, -3.3e-05, 7.936722]], "positions": [[1.411678, 1.40987, 7.936376], [4.231886, 1.410445, 0.000148], [1.411135, 4.232522, 7.936574], [4.231343, 4.233097, 0.000345], [0.000275, 0.000161, 1.984003], [2.821081, 2.821406, 1.983613], [1.410048, 1.409069, 3.968712], [4.23365, 1.409739, 3.968222], [1.409371, 4.233228, 3.968499], [4.232973, 4.233898, 3.968009], [5.642746, -0.000194, 5.952719], [2.82194, 2.821562, 5.953108], [0.0, -0.0, -0.0], [2.8215, 2.8215, -0.0], [1.1e-05, -1.6e-05, 3.968361], [2.821511, 2.821484, 3.968361], [2.821468, 2.4e-05, 1.987784], [-5.9e-05, 2.821443, 1.989388], [2.821553, -5.7e-05, 5.948937], [8.1e-05, 2.821524, 5.947333]]}}], "superlattice": {"thicknesses_A": {"K₀.₅Ag₀.₅Ta₀.₇₅Nb₀.₂₅O₃": 21.8, "KTaO₃": 25.9}, "atoms_held": [1, 3, 6, 8, 11, 14, 17, 20, 23, 26, 29, 31, 34, 36, 39, 42, 45, 48, 51, 53, 56, 59, 63, 66, 70, 73, 76, 79, 82, 85, 89, 92, 95, 98, 102, 105, 108, 111, 115, 118], "structure_before_relaxing_A": {"symbols": ["O", "O", "O", "O", "O", "O", "O", "O", "O", "O", "O", "O", "O", "O", "O", "O", "O", "O", "O", "O", "O", "O", "O", "O", "O", "O", "O", "O", "O", "O", "O", "O", "O", "Ta", "Ta", "Ta", "Ta", "Ta", "Ta", "Ta", "Ta", "Nb", "Nb", "Nb", "K", "K", "K", "Ag", "Ag", "Ag", "K", "K", "Ag", "Ag", "Ag", "O", "O", "O", "O", "O", "O", "O", "O", "O", "O", "O", "O", "O", "O", "O", "O", "O", "O", "O", "O", "O", "O", "O", "O", "O", "O", "O", "O", "O", "O", "O", "O", "O", "O", "O", "O", "O", "O", "O", "Ta", "Ta", "Ta", "Ta", "Ta", "Ta", "Ta", "Ta", "Ta", "Ta", "Ta", "Ta", "Ta", "K", "K", "K", "K", "K", "K", "K", "K", "K", "K", "K", "K", "K"], "cell": [[5.643, 0.0, 0.0], [0.0, 5.643, 0.0], [5.8e-05, -9.1e-05, 47.760443]], "positions": [[1.411715, 1.409812, 47.760097], [1.411678, 1.40987, 7.936376], [1.411699, 1.409837, 15.873098], [4.231907, 1.410412, 7.93687], [4.231928, 1.410379, 15.873592], [1.411172, 4.232464, 47.760295], [1.411135, 4.232522, 7.936574], [1.411156, 4.232489, 15.873296], [4.231364, 4.233064, 7.937067], [4.231385, 4.233031, 15.873789], [0.000275, 0.000161, 1.984003], [0.000296, 0.000128, 9.920725], [0.000317, 9.5e-05, 17.857447], [2.821081, 2.821406, 1.983613], [2.821102, 2.821373, 9.920335], [2.821123, 2.82134, 17.857057], [1.410048, 1.409069, 3.968712], [1.410069, 1.409036, 11.905434], [1.41009, 1.409003, 19.842156], [4.23365, 1.409739, 3.968222], [4.233671, 1.409706, 11.904944], [4.233692, 1.409673, 19.841666], [1.409371, 4.233228, 3.968499], [1.409392, 4.233195, 11.905221], [1.409413, 4.233162, 19.841943], [4.232973, 4.233898, 3.968009], [4.232994, 4.233865, 11.904731], [4.233015, 4.233832, 19.841453], [5.642746, 5.642806, 5.952719], [5.642767, 5.642773, 13.889441], [2.82194, 2.821562, 5.953108], [2.821961, 2.821529, 13.88983], [2.821982, 2.821496, 21.826552], [-0.0, -0.0, 0.0], [2.1e-05, 5.642967, 7.936722], [4.2e-05, 5.642934, 15.873444], [2.821521, 2.821467, 7.936722], [2.821542, 2.821434, 15.873444], [1.1e-05, 5.642984, 3.968361], [3.2e-05, 5.642951, 11.905083], [5.3e-05, 5.642918, 19.841805], [2.821511, 2.821484, 3.968361], [2.821532, 2.821451, 11.905083], [2.821553, 2.821418, 19.841805], [2.821468, 2.4e-05, 1.987784], [2.821489, -9e-06, 9.924506], [2.82151, 5.642958, 17.861228], [5.642941, 2.821443, 1.989388], [5.642962, 2.82141, 9.92611], [5.642983, 2.821377, 17.862832], [2.821553, 5.642943, 5.948937], [2.821574, 5.64291, 13.885659], [8.1e-05, 2.821524, 5.947333], [0.000102, 2.821491, 13.884055], [0.000123, 2.821458, 21.820777], [1.4106, 1.410893, 23.820422], [1.4106, 1.410893, 31.800255], [1.4106, 1.410893, 39.780088], [4.2321, 1.410425, 23.821466], [4.2321, 1.410425, 31.801299], [4.2321, 1.410425, 39.781132], [4.232042, 1.410516, 0.000522], [1.411016, 4.232393, 23.820422], [1.411016, 4.232393, 31.800255], [1.411016, 4.232393, 39.780088], [4.232516, 4.231925, 23.821466], [4.232516, 4.231925, 31.801299], [4.232516, 4.231925, 39.781132], [4.232458, 4.232016, 0.000522], [0.000849, 5.642857, 25.815902], [0.000849, 5.642857, 33.795735], [0.000849, 5.642857, 41.775568], [2.820767, 2.821357, 25.815902], [2.820767, 2.821357, 33.795735], [2.820767, 2.821357, 41.775568], [1.4106, 1.410893, 27.811383], [1.4106, 1.410893, 35.791216], [1.4106, 1.410893, 43.771049], [4.2321, 1.410425, 27.810339], [4.2321, 1.410425, 35.790172], [4.2321, 1.410425, 43.770005], [1.411016, 4.232393, 27.811383], [1.411016, 4.232393, 35.791216], [1.411016, 4.232393, 43.771049], [4.232516, 4.231925, 27.810339], [4.232516, 4.231925, 35.790172], [4.232516, 4.231925, 43.770005], [5.642267, -3.9e-05, 21.825986], [5.642267, -3.9e-05, 29.805819], [5.642267, -3.9e-05, 37.785652], [5.642267, -3.9e-05, 45.765485], [2.822349, 2.821461, 29.805819], [2.822349, 2.821461, 37.785652], [2.822349, 2.821461, 45.765485], [5.8e-05, 5.642909, 23.820944], [5.8e-05, 5.642909, 31.800777], [5.8e-05, 5.642909, 39.78061], [2.821558, 2.821409, 23.820944], [2.821558, 2.821409, 31.800777], [2.821558, 2.821409, 39.78061], [2.8215, 2.8215, -0.0], [5.8e-05, 5.642909, 27.810861], [5.8e-05, 5.642909, 35.790694], [5.8e-05, 5.642909, 43.770527], [2.821558, 2.821409, 27.810861], [2.821558, 2.821409, 35.790694], [2.821558, 2.821409, 43.770527], [2.821717, 5.642692, 25.815902], [2.821717, 5.642692, 33.795735], [2.821717, 5.642692, 41.775568], [5.642899, 2.821192, 25.815902], [5.642899, 2.821192, 33.795735], [5.642899, 2.821192, 41.775568], [2.821399, 0.000126, 21.825986], [2.821399, 0.000126, 29.805819], [2.821399, 0.000126, 37.785652], [2.821399, 0.000126, 45.765485], [0.000217, 2.821626, 29.805819], [0.000217, 2.821626, 37.785652], [0.000217, 2.821626, 45.765485]]}, "structure_after_relaxing_A": {"symbols": ["O", "O", "O", "O", "O", "O", "O", "O", "O", "O", "O", "O", "O", "O", "O", "O", "O", "O", "O", "O", "O", "O", "O", "O", "O", "O", "O", "O", "O", "O", "O", "O", "O", "Ta", "Ta", "Ta", "Ta", "Ta", "Ta", "Ta", "Ta", "Nb", "Nb", "Nb", "K", "K", "K", "Ag", "Ag", "Ag", "K", "K", "Ag", "Ag", "Ag", "O", "O", "O", "O", "O", "O", "O", "O", "O", "O", "O", "O", "O", "O", "O", "O", "O", "O", "O", "O", "O", "O", "O", "O", "O", "O", "O", "O", "O", "O", "O", "O", "O", "O", "O", "O", "O", "O", "O", "Ta", "Ta", "Ta", "Ta", "Ta", "Ta", "Ta", "Ta", "Ta", "Ta", "Ta", "Ta", "Ta", "K", "K", "K", "K", "K", "K", "K", "K", "K", "K", "K", "K", "K"], "cell": [[5.643, 0.0, 0.0], [0.0, 5.643, 0.0], [5.8e-05, -9.1e-05, 47.760443]], "positions": [[1.411648, 1.409941, 47.761547], [1.411678, 1.40987, 7.936376], [1.411725, 1.409876, 15.873504], [4.231907, 1.410412, 7.93687], [4.232091, 1.410423, 15.873933], [1.411105, 4.232335, 47.761745], [1.411135, 4.232522, 7.936574], [1.411182, 4.23245, 15.873702], [4.231364, 4.233064, 7.937067], [4.231548, 4.232987, 15.87413], [0.000311, 0.000161, 1.984968], [0.000296, 0.000128, 9.920725], [0.000422, 9.5e-05, 17.859337], [2.821139, 2.821406, 1.983477], [2.821102, 2.821373, 9.920335], [2.821321, 2.82134, 17.859153], [1.410154, 1.409095, 3.970404], [1.410069, 1.409036, 11.905434], [1.410381, 1.409024, 19.842869], [4.233589, 1.409778, 3.969975], [4.233671, 1.409706, 11.904944], [4.233734, 1.409704, 19.842453], [1.409477, 4.233202, 3.970191], [1.409392, 4.233195, 11.905221], [1.409704, 4.233141, 19.842656], [4.232912, 4.233859, 3.969762], [4.232994, 4.233865, 11.904731], [4.233057, 4.233801, 19.84224], [5.642778, 5.642806, 5.952862], [5.642767, 5.642773, 13.889441], [2.82187, 2.821562, 5.953087], [2.821961, 2.821529, 13.88983], [2.822112, 2.821496, 21.831286], [4.7e-05, -0.0, 0.00305], [2.1e-05, 5.642967, 7.936722], [0.000133, 5.642934, 15.874525], [2.821521, 2.821467, 7.936722], [2.821638, 2.821434, 15.874814], [3.1e-05, 5.642984, 3.969186], [3.2e-05, 5.642951, 11.905083], [0.000229, 5.642918, 19.844545], [2.821509, 2.821484, 3.968798], [2.821532, 2.821451, 11.905083], [2.821731, 2.821418, 19.845172], [2.821517, 2.4e-05, 1.987201], [2.821489, -9e-06, 9.924506], [2.821666, 5.642958, 17.863127], [5.64293, 2.821443, 2.001137], [5.642962, 2.82141, 9.92611], [5.643161, 2.821377, 17.859869], [2.821516, 5.642943, 5.948982], [2.821574, 5.64291, 13.885659], [6e-05, 2.821524, 5.951958], [0.000102, 2.821491, 13.884055], [0.000318, 2.821458, 21.810068], [1.411251, 1.410434, 23.815798], [1.4106, 1.410893, 31.800255], [1.410624, 1.410893, 39.781096], [4.231776, 1.409917, 23.816204], [4.2321, 1.410425, 31.801299], [4.232119, 1.410414, 39.781702], [4.23181, 1.410202, 0.001654], [1.411667, 4.232852, 23.815798], [1.411016, 4.232393, 31.800255], [1.41104, 4.232393, 39.781096], [4.232192, 4.232433, 23.816204], [4.232516, 4.231925, 31.801299], [4.232535, 4.231936, 39.781702], [4.232226, 4.23233, 0.001654], [0.000488, 5.642857, 25.811316], [0.000849, 5.642857, 33.795735], [0.000387, 5.642857, 41.775974], [2.82152, 2.821357, 25.812464], [2.820767, 2.821357, 33.795735], [2.821381, 2.821357, 41.775731], [1.410689, 1.410936, 27.806686], [1.4106, 1.410893, 35.791216], [1.410614, 1.410922, 43.772809], [4.232344, 1.410455, 27.806294], [4.2321, 1.410425, 35.790172], [4.232258, 1.410451, 43.772488], [1.411105, 4.23235, 27.806686], [1.411016, 4.232393, 35.791216], [1.41103, 4.232364, 43.772809], [4.23276, 4.231895, 27.806294], [4.232516, 4.231925, 35.790172], [4.232674, 4.231899, 43.772488], [5.642987, -3.9e-05, 21.829555], [5.642753, -3.9e-05, 29.804247], [5.642267, -3.9e-05, 37.785652], [5.642893, -3.9e-05, 45.76649], [2.822043, 2.821461, 29.804451], [2.822349, 2.821461, 37.785652], [2.821848, 2.821461, 45.765368], [0.00024, 5.642909, 23.814135], [5.8e-05, 5.642909, 31.800777], [3.6e-05, 5.642909, 39.781378], [2.821771, 2.821409, 23.81559], [2.821558, 2.821409, 31.800777], [2.821635, 2.821409, 39.781194], [2.82149, 2.8215, 0.001623], [0.000222, 5.642909, 27.807633], [5.8e-05, 5.642909, 35.790694], [0.00015, 5.642909, 43.771996], [2.82174, 2.821409, 27.808091], [2.821558, 2.821409, 35.790694], [2.821645, 2.821409, 43.771512], [2.821721, 5.642692, 25.813635], [2.821717, 5.642692, 33.795735], [2.821616, 5.642692, 41.776154], [5.643244, 2.821192, 25.80591], [5.642899, 2.821192, 33.795735], [5.643135, 2.821192, 41.776529], [2.821735, 0.000126, 21.827313], [2.821624, 0.000126, 29.8045], [2.821399, 0.000126, 37.785652], [2.821653, 0.000126, 45.764919], [0.000131, 2.821626, 29.804096], [0.000217, 2.821626, 37.785652], [0.000141, 2.821626, 45.772317]]}}, "run_times": ["r²SCAN relaxation of a strained layer in the DFT code, 4 runs (20 atoms): 20 to 90 s each on 16 vCPUs (AMD EPYC, Intel Xeon).", "r²SCAN bands and permittivity of a strained layer in the DFT code, 2 runs (20 atoms): 50 to 191 s each on 16 vCPUs (AMD EPYC, Intel Xeon).", "r²SCAN, HSE06, dielectric-dependent hybrid and spin–orbit levels of a strained layer in the DFT code, 2 runs (20 atoms): 105 to 125 s each on 16 vCPUs (AMD EPYC).", "r²SCAN relaxation of the superlattice (120 atoms): 263 s on 16 vCPUs (Intel Xeon)."]}